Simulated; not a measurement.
{"formula": "MgRu2Ga2", "space_group": "P4/mbm", "property": "orbital make-up of the electronic states", "method": {"name": "r²SCAN, with Löwdin's projections of the states", "program": "our DFT code", "known_error": "In our tests on 61 crystals, our DFT code and VASP agreed within 0.05 eV on a centre and 1 point on a share nine times in ten, but another choice of orbitals often changes a share by 10 to 60% of itself, and typically moves a centre by 0.1 eV, or by 0.3 for an early metal's d and 0.7 for a metal's p."}, "notes": ["Our DFT code projects the states on free atoms' orbitals, made orthogonal by Löwdin's method, and our own script averages over energy, so counts and shares are approximate.", "A shell's centre is the mean energy of the middle 80% of its filled states, over all its element's atoms, and its marks are the means around their 10% and 90% points. Its count includes its share of the bonds, so a formally empty shell has one too.", "Energies are from the Fermi level, and states are counted down to −12 eV, or −17 for Ga 4s and Ga 4p. A shell may have gaps between its marks, so its centre is a mean and needn't be a level. Weight in a distant band can pull a mark far out, and the centre too.", "Densities of states are of both spins, and are converged to about 5%, except beside narrow peaks and in dips. Those at the Fermi level are averaged over about 0.1 eV, so beside a steep edge they take in its tail.", "The rest of the states lies in shells that aren't named, such as most elements' outer s, or in no orbital, as between the atoms. Most metals' empty p shells aren't projected on, so their neighbours' counts and shares take in part of that weight."], "structure": {"cell": {"a": 6.911, "c": 3.076}, "sites": [["Mg", "2a", 0, 0, 0], ["Ru", "4h", 0.1606, 0.6606, 0.5], ["Ga", "4g", 0.3653, 0.8653, 0]], "relaxed_in": "r²SCAN", "starting_structure": "a calculated one from the Open Quantum Materials Database"}, "values": {"filled_shells": {"Ru 4d": {"electrons_per_atom": 7.7, "centre_eV": -2.13, "lower_mark_eV": -4.6, "upper_mark_eV": -0.6}, "Ga 4s": {"electrons_per_atom": 1.1, "centre_eV": -7.45, "lower_mark_eV": -9.6, "upper_mark_eV": -4.3}, "Ga 4p": {"electrons_per_atom": 2.3, "centre_eV": -3.75, "lower_mark_eV": -7.4, "upper_mark_eV": -1.3}}, "states_at_the_fermi_level_per_eV_per_atom": 0.36, "mean_states_per_eV_per_atom_in_ranges_from_the_fermi_level": {"−1.5 to 0 eV": 0.87, "−0.3 to 0 eV": 0.43, "0 to 0.3 eV": 0.33, "0 to 1.5 eV": 0.37}, "shares_at_the_fermi_level_percent": {"Ru 4d": 75, "Ga 4p": 16, "Ga 4s": 1, "the rest": 8}, "states_at_the_fermi_level_per_eV_per_atom_of_its_element": {"Ru 4d": 0.68, "Ga 4s": 0.011, "Ga 4p": 0.14}}, "ground_state": {"method": "r²SCAN", "program": "our DFT code", "energy_above_hull_meV_per_atom": 0, "magnetic_order": "none"}, "notes_on_the_results": {"notes": ["Within 1.5 eV of the Fermi level the density of states, per eV and atom and averaged over about 0.1 eV, is highest (1.36) at −1.15 eV. Within 1.5 eV of the Fermi level it is lowest (0.31) at +1.40 eV."]}, "run_times": {"this_property": ["Our DFT code, r²SCAN single point with density of states (10 atoms, 300 k-points, 2,100-point k-mesh for the density of states): 16 s on 16 vCPUs (AMD EPYC)."]}}